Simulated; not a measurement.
{"formula": "Sr6YAl(BO3)6", "space_group": "R-3", "property": "point defect", "of": {"defect": "Si on Al's site"}, "method": {"name": "HSE06 supercell at one k-point, with the atoms held where r²SCAN left them after a search in PBEsol, and corrected for its size", "program": "VASP 6.6.1, with our DFT code for the band gap and the permittivities, and pydefect 0.10.1 for the correction"}, "notes": ["Charges from +1 to −1 were calculated, in a supercell of 128 atoms whose images lie 12.2 Å apart. There, at one mean-value k-point, away from Γ, VASP relaxed eleven defect structures with PBEsol, and then, with r²SCAN, the best at each charge that the defect held. A relaxation stops, often at its first step in the second functional, once it is predicted to gain under 4 meV more in the first or 8 meV in the second, and that gain is counted. One that runs out of steps may have up to 50 meV left. The size correction (after Kumagai and Oba) uses a static permittivity of 10.1 to 10.4 by axis.", "Only the nearest neighbours are listed, so longer bonds may be left out.", "The remaining notes are on the crystal's structure and ground state.", "The gap in r²SCAN is typically 20 to 30% too narrow, by our tests."], "caution": "Some of these results are doubtful; see the notes after them.", "structure": {"cell": {"a": 12.164, "c": 9.089}, "sites": [["Sr", "18f", 0.042, 0.4725, 0.3045], ["Y", "3a", 0, 0, 0], ["Al", "3b", 0, 0, 0.5], ["B", "18f", 0.0573, 0.1901, 0.244], ["O", "18f", 0.0088, 0.2633, 0.195], ["O", "18f", 0.0312, 0.8701, 0.151], ["O", "18f", 0.0413, 0.1494, 0.3884]], "relaxed_in": "r²SCAN", "starting_structure": "a calculated one from the Materials Cloud three-dimensional crystals database, as copied in the data set Massive Atomic Diversity"}, "values": {"host_band_gap_eV": 6.82, "stable_charges": [1, -1], "transition_levels": [{"charges": "+1/-1", "above_valence_band_eV": 5.33, "below_conduction_band_eV": 1.49}]}, "ground_state": {"method": "r²SCAN", "program": "our DFT code", "energy_above_hull_meV_per_atom": 0, "magnetic_order": "none"}, "notes_on_the_results": {"notes": ["VASP then ran HSE06 on three of the defect's structures and on the perfect cell, with the atoms held. Those are the states that were stable in r²SCAN or might become so, and the hybrid hasn't tested any other charge. The valence-band top is the perfect cell's highest level, moved by r²SCAN's step from its k-point to the true top, and the gap of 6.8 eV is HSE06's by our DFT code.", "As the Fermi level rises through the gap, the defect's charge goes from +1 to −1. (+1/−1) lies 5.33 eV above the valence-band top and 1.49 eV below the conduction-band bottom. It takes more than one electron at once (negative U), and there the charge 0 lies 0.76 eV higher.", "Counting from the valence-band top, the study from r²SCAN's energies, in the same gap, has (+1/−1) at 5.38 eV.", "At a charge of +1, it has 6 O at 1.80 Å, where Al had 6 O at 1.92 Å. At a charge of −1, it has 3 O at 1.77 Å, where Al had 6 O at 1.92 Å (of which 3 O are now 2.93 Å away), and 3 O atoms have moved 1.1 Å away from the defect's site.", "HSE06 often makes so wide a gap too narrow, by a few tenths of an eV or, in the widest, by over 2 eV, so levels may lie further from one edge or both than is given, and one just inside the true gap may be missed."], "on_the_method": {"known_error": "Twenty donors' levels were 0.13 eV from measured ones on average, but the eight deeper than 0.1 eV were 0.3 off and the worst 1.2."}}, "run_times": {"this_property": ["Our DFT code, r²SCAN single point (32 atoms, 3×3×3 k-mesh): 13 s on 4 vCPUs (AMD EPYC).", "Our DFT code, HSE06 single point with band energies (32 atoms, 3×3×3 k-mesh, bands at 1 k-point): 1.7 min on 16 vCPUs (Intel Xeon).", "Our DFT code, r²SCAN single point with band energies (32 atoms, 4×4×4 k-mesh, bands at 4 k-points): 12 s on 16 vCPUs (Intel Xeon).", "Our DFT code, r²SCAN DFPT Γ-point phonons, permittivity and Born charges with their ground state (32 atoms, 3×3×3 k-mesh, further k-points of its own for the field's response): 59 s on 16 vCPUs (AMD EPYC).", "pydefect, finite-size charge corrections, 12 runs: 2 to 3 s each on 4 vCPUs, summing to 27 s.", "Its runs, timed or not, include those on the perfect crystal, and the semilocal search for the defect's structures."]}}